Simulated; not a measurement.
{"formula": "BaSbO2Cl", "space_group": "Cmcm", "property": "point defect", "of": {"defect": "Cl on O's site"}, "method": {"name": "HSE06 supercell at one k-point, with the atoms held where r²SCAN left them after a search in PBEsol, and corrected for its size", "program": "VASP 6.6.1, with our DFT code for the band gap and the permittivities, and pydefect 0.10.1 for the correction"}, "notes": ["Charges from +1 to −1 were calculated, in a supercell of 60 atoms whose images lie 11.1 Å apart. There, at one mean-value k-point, away from Γ, VASP relaxed eleven defect structures with PBEsol, and then, with r²SCAN, the best at each charge that the defect held. A relaxation stops, often at its first step in the second functional, once it is predicted to gain under 4 meV more in the first or 8 meV in the second, and that gain is counted. One that runs out of steps may have up to 50 meV left. The size correction (after Kumagai and Oba) uses a static permittivity of 9.1 to 12.3 by axis.", "Only the nearest neighbours are listed, so longer bonds may be left out.", "The remaining notes are on the crystal's structure and ground state.", "The gap in r²SCAN is typically 20 to 30% too narrow, by our tests."], "caution": "Some of these results are doubtful; see the notes after them.", "values": {"host_band_gap_eV": 3.98, "stable_charges": [1, -1], "further_charges_may_be_stable": true, "transition_levels": [{"charges": "+1/-1", "above_valence_band_eV": 3.07, "below_conduction_band_eV": 0.91}]}, "structure": {"cell": {"a": 5.88, "b": 12.924, "c": 5.544}, "sites": [["Ba", "4c", 0, 0.1278, 0.25], ["Sb", "4c", 0, 0.4311, 0.25], ["O", "8e", 0.2837, 0, 0], ["Cl", "4c", 0, 0.7518, 0.25]], "relaxed_in": "r²SCAN", "starting_structure": "a measured one from the Crystallography Open Database"}, "ground_state": {"method": "r²SCAN", "program": "our DFT code", "energy_above_hull_meV_per_atom": 0, "magnetic_order": "none"}, "notes_on_the_results": {"notes": ["VASP then ran HSE06 on three of the defect's structures and on the perfect cell, with the atoms held. Those are the states that were stable in r²SCAN or might become so, and the hybrid hasn't tested any other charge. The valence-band top is the perfect cell's highest level, moved by r²SCAN's step from its k-point to the true top, and the gap of 4.0 eV is HSE06's by our DFT code. These values leave out spin–orbit coupling, which narrows the ground state's gap by 0.02 eV.", "As the Fermi level rises through the gap, the defect's charge goes from +1 to −1. (+1/−1) lies 3.07 eV above the valence-band top and 0.91 eV below the conduction-band bottom. It takes more than one electron at once, but there the charge 0 lies 0.00 eV higher, so near that a negative U isn't shown.", "Counting from the valence-band top, the study from r²SCAN's energies, in the same gap, has (+1/0) at 2.99 eV; (0/−1) at 3.10 eV.", "At a charge of +1, it has 2 Sb at 2.64 Å, 4 O at 2.84 to 2.97 Å and 2 Ba at 2.87 Å, where O had 2 Sb at 2.08 Å, 3 O at 2.54 to 2.77 Å and 2 Ba at 2.73 Å, and lies 0.4 Å off the site. At a charge of −1, it has 1 Sb at 2.54 Å, 2 O at 2.71 to 3.04 Å and 2 Ba at 2.81 to 2.98 Å, where O had 2 Sb at 2.08 Å, 2 Ba at 2.73 Å and 1 O at 2.77 Å (of which 1 Sb is now 3.49 Å away), and lies 1.2 Å off the site.", "HSE06 often makes so wide a gap too narrow, by a few tenths of an eV or, in the widest, by over 2 eV, so levels may lie further from one edge or both than is given, and one just inside the true gap may be missed."], "on_the_method": {"known_error": "This sort of defect wasn't checked systematically, but donors' levels deeper than 0.1 eV were 0.3 eV from measured ones on average, and anion vacancies' 0.5 eV."}}, "run_times": {"this_property": ["Our DFT code, r²SCAN single point (10 atoms, 48 k-points): 7 s on 4 vCPUs (AMD EPYC).", "Our DFT code, HSE06 single point with band energies (10 atoms, 36 k-points, bands at 3 k-points): 43 s on 16 vCPUs (AMD EPYC).", "Our DFT code, r²SCAN single point with band energies (10 atoms, 90 k-points, bands at 4 k-points): 10 s on 4 vCPUs (AMD EPYC).", "Our DFT code, r²SCAN DFPT Γ-point phonons, permittivity and Born charges with their ground state (10 atoms, 48 k-points, further k-points of its own for the field's response): 26 s on 16 vCPUs (AMD EPYC).", "pydefect, finite-size charge corrections, 12 runs: 2 to 3 s each on 4 vCPUs, summing to 33 s.", "Its runs, timed or not, include those on the perfect crystal, and the semilocal search for the defect's structures."]}}